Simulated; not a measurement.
{"formula": "IrAs3", "space_group": "Im-3", "property": "point defect", "of": {"defect": "S on As's site"}, "method": {"name": "HSE06 supercell at one k-point, with the atoms held where r²SCAN left them after a search in PBEsol, and corrected for its size", "program": "VASP 6.6.1, with our DFT code for the band gap and the permittivities, our DFT code for the step to the valence-band top, and pydefect 0.10.1 for the correction", "known_error": "Twenty donors' levels were 0.13 eV from measured ones on average, but the eight deeper than 0.1 eV were 0.3 off and the worst 1.2. Any check of this hybrid's levels against measurement, here or in the notes, used r²SCAN's step from the supercell's highest filled level to the valence-band top. None was repeated with the hybrid's own step, which is used here. That step is calculated in our DFT code, and is taken to be the same in VASP."}, "notes": ["Charges from +1 to −1 were calculated, in a supercell of 64 atoms whose images lie 12.0 Å apart. There, at one mean-value k-point, away from Γ, VASP relaxed twelve defect structures with PBEsol, and then, with r²SCAN, the best at each charge that the defect held. A relaxation stops, often at its first step in the second functional, once it is predicted to gain under 4 meV more in the first or 8 meV in the second, and that gain is counted. One that runs out of steps may have up to 50 meV left. The size correction (after Kumagai and Oba) uses a static permittivity of 18.9, from our DFT code's perturbation theory with r²SCAN. That functional gives this crystal a direct gap of only 0.39 eV, so the permittivity is a rough one, from a coarse k-mesh that avoids the points of high symmetry.", "Only the nearest neighbours are listed, so longer bonds may be left out."], "caution": "Some of these results are doubtful; see the notes after them.", "values": {"host_band_gap_eV": 0.75, "stable_charges": [1, 0, -1], "transition_levels": [{"charges": "+1/0", "above_valence_band_eV": 0.01, "below_conduction_band_eV": 0.74}, {"charges": "0/-1", "above_valence_band_eV": 0.13, "below_conduction_band_eV": 0.63}]}, "structure": {"cell": {"a": 8.514}, "sites": [["Ir", "8c", 0.25, 0.25, 0.25], ["As", "24g", 0, 0.1451, 0.3479]], "relaxed_in": "r²SCAN", "starting_structure": "a measured one from the Crystallography Open Database"}, "ground_state": {"method": "r²SCAN", "program": "our DFT code", "energy_above_hull_meV_per_atom": 0, "magnetic_order": "none"}, "notes_on_the_results": {"notes": ["VASP then ran HSE06 on three of the defect's structures and on the perfect cell, with the atoms held. Those are the states that were stable in r²SCAN or might become so, and the hybrid hasn't tested any other charge. The valence-band top is the perfect cell's highest level, moved by HSE06's own step from its k-point to the true top, and the gap of 0.8 eV is HSE06's by our DFT code. These values leave out spin–orbit coupling, which widens the ground state's gap by 0.03 eV. The step from the perfect cell's highest filled level to the valence-band top is 1.08 eV, by two HSE06 runs in our DFT code on r²SCAN's structures: the perfect supercell at its one k-point, and the crystal's own cell on a k-mesh. Having only one k-point shifts that level, usually downwards through the exact exchange, and counting the step from it cancels that error.", "As the Fermi level rises through the gap, the defect's charge goes from +1 to 0, then −1. (+1/0) lies 0.01 eV above the valence-band top and 0.74 eV below the conduction-band bottom. (0/−1) lies 0.13 eV above the valence-band top and 0.63 eV below the conduction-band bottom.", "Counting from the valence-band top, the study from r²SCAN's energies, in the same gap, has (0/−1) at 0.09 eV.", "At a charge of +1, it has 2 Ir at 2.39 Å and 2 As at 2.45 to 2.69 Å, where As had 2 Ir at 2.45 Å and 2 As at 2.47 to 2.59 Å. At a charge of 0, with one unpaired electron and 45% of the atoms' spin on one As, it has 1 As at 2.35 Å and 2 Ir at 2.41 Å, where As had 2 Ir at 2.45 Å and 2 As at 2.47 to 2.59 Å (of which 1 As is now 3.03 Å away). At a charge of −1, it has 1 As at 2.32 Å and 2 Ir at 2.41 Å, where As had 2 Ir at 2.45 Å and 2 As at 2.47 to 2.59 Å (of which 1 As is now 3.81 Å away), and one As atom has moved 1.1 Å away from the defect's site.", "The charge 0 is stable by only 0.06 eV, which is within this method's error, so it may not be stable at all. The level (+1/0) lies so near the valence-band top that the charge +1 may not be stable.", "The remaining notes are on the crystal's structure and ground state.", "In r²SCAN, a gap as narrow as this crystal's is often half the real one, or less."]}, "run_times": {"this_property": ["Our DFT code, r²SCAN single point (16 atoms, 3×3×3 k-mesh): 6 s on 4 vCPUs (AMD EPYC).", "Our DFT code, HSE06 single point (16 atoms, 4×4×4 k-mesh): 39 s on 16 vCPUs (AMD EPYC).", "Our DFT code, r²SCAN single point with band energies (16 atoms, 4×4×4 k-mesh, bands at 4 k-points): 13 s on 4 vCPUs (AMD EPYC).", "Our DFT code, r²SCAN DFPT permittivity and Born charges with their ground state (16 atoms, 3×3×3 k-mesh): 4.1 min on 16 vCPUs (AMD EPYC).", "Our DFT code, r²SCAN DFPT Γ-point phonons with their ground state (16 atoms, 3×3×3 k-mesh): 8.6 min on 16 vCPUs (AMD EPYC).", "pydefect, finite-size charge corrections, 13 runs: 2 s each on 4 vCPUs (Intel Xeon), summing to 26 s.", "Our DFT code, HSE06 single point of the perfect supercell for the step to the valence-band top (64 atoms, 1 k-point): 51 s on 16 vCPUs (Intel Xeon).", "Our DFT code, HSE06 single point with band edges for the step to the valence-band top (16 atoms, 64 k-points): 37 s on 16 vCPUs (Intel Xeon).", "Its runs, timed or not, include those on the perfect crystal, and the semilocal search for the defect's structures."]}}